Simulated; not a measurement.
{"formula": "MgIn2IrO6", "space_group": "R3", "property": "magnetic ordering temperature, exchange couplings and magnons", "method": {"name": "r²SCAN linear response, with a classical Monte Carlo", "program": "The DFT code and UppASD 6.0.2"}, "notes": ["These values belong to the calculated collinear order, which may well not be the real one, and another order would have others.", "The spins are turned slightly, with all the electrons free to relax, and the energy is mapped on E = −Σ J e·e over pairs of unit vectors, so a positive J favours parallel spins.", "The magnons are from linear spin-wave theory without anisotropy.", "The Curie–Weiss temperature is much rougher than an ordering temperature, and can have the wrong sign where couplings compete.", "A coupling's neighbours are the number of such pairs that an atom of its first site has, on average.", "With the same couplings, quantum spins S would have mean-field and Curie–Weiss temperatures (S + 1)/S times as large as these classical ones.", "The values leave out spin–orbit coupling.", "The remaining notes are on the crystal's structure and ground state.", "The magnetic orders were compared without spin–orbit coupling, which is strong on Ir, and can change which is lowest.", "r²SCAN can choose the wrong magnetic order, or give one to a crystal that really has none."], "caution": "Some of these results are doubtful; see the notes after them.", "structure": {"cell": {"a": 5.352, "c": 14.024}, "sites": [["Mg", "3a", 0, 0, 0], ["In", "3a", 0, 0, 0.2147], ["In", "3a", 0, 0, 0.7204], ["Ir", "3a", 0, 0, 0.5092], ["O", "9b", 0.0124, 0.3804, 0.7693], ["O", "9b", 0.0233, 0.7189, 0.6002]], "relaxed_in": "r²SCAN", "starting_structure": "a calculated one from the Alexandria database"}, "values": {"neel_temperature_K": 38, "mean_field_temperature_K": 49, "curie_weiss_temperature_K": 11, "model_keeps_the_order": true, "magnon_bandwidth_meV": 42, "fastest_magnon_speed_km_per_s": 11, "slowest_magnon_speed_km_per_s": 2.3, "mean_spins_with_what_they_induce_μB": {"Ir": 0.96}, "chief_couplings": [{"pair": "Ir–Ir", "distance_Å": 5.35, "neighbours": 2, "spins": "parallel", "J_meV": 2.54}, {"pair": "Ir–Ir", "distance_Å": 5.35, "neighbours": 2, "spins": "parallel", "J_meV": 1.33}, {"pair": "Ir–Ir", "distance_Å": 5.35, "neighbours": 2, "spins": "parallel", "J_meV": 0.08}, {"pair": "Ir–Ir", "distance_Å": 5.6, "neighbours": 2, "spins": "opposed", "J_meV": -3.13}, {"pair": "Ir–Ir", "distance_Å": 5.6, "neighbours": 4, "spins": "opposed", "J_meV": 0.36}, {"pair": "Ir–Ir", "distance_Å": 7.75, "neighbours": 2, "spins": "opposed", "J_meV": -0.09}, {"pair": "Ir–Ir", "distance_Å": 7.75, "neighbours": 2, "spins": "opposed", "J_meV": 0.07}, {"pair": "Ir–Ir", "distance_Å": 7.75, "neighbours": 2, "spins": "opposed", "J_meV": 0.0}]}, "ground_state": {"method": "r²SCAN", "program": "dft", "energy_above_hull_meV_per_atom": 98, "magnetic_order": "antiferromagnetic"}, "notes_on_the_results": {"notes": ["In this calculation it is an insulator, with a gap of 0.27 eV. That is judged on a k-mesh, between whose points so narrow a gap may close.", "All of one atom's couplings add up to: Ir +12.7 meV. In such a sum each counts as positive where it favours this order. The model fades them out between 7 and 14 Å, and each sum is of the faded ones, though the chief couplings are given whole. Pairs that the crystal's symmetry relates have different couplings in this order, which no Heisenberg model on a rigid lattice would give. One cause may be that the order strains the cell, so that the pairs' lengths differ from those listed by up to 0.08 Å. The couplings are therefore averaged for all but the magnons, and then add up to: Ir +12.7 meV. In the model, parallel spins lie 4.8 meV per spin above this order, with the structure held.", "In the model this order is stable against every small turn, so no spiral, canting or other order lies lower.", "The response is on a k-mesh of 126 points, with a smearing of 0.05 eV.", "Moments on 4d and 5d elements, here Ir, often shrink when they're turned far, which this model leaves out.", "The remaining notes are on the crystal's structure and ground state.", "The gap with spin–orbit coupling isn't given, since it didn't pass our checks.", "A distortion to a lower symmetry strains the crystal by up to 1.0% and shifts atoms by up to 0.03 Å, which is averaged out in the structure that is given.", "Without a U, the gap in r²SCAN of a compound with moments on an open d shell can be several times too narrow."]}, "run_times": {"this_property": ["r²SCAN single point (20 atoms, 75 k-points, spin-polarised, light settings): 11 s on 16 vCPUs (AMD EPYC).", "r²SCAN single point with exchange couplings (20 atoms, 126 k-points, spin-polarised): 9.7 min on 16 vCPUs (Intel Xeon).", "UppASD, classical Heisenberg Monte Carlo temperature scan with the model's ground state and spin waves (2 spins and 84 couplings per cell, supercells of some thousands of spins): 77 s on 2 vCPUs (AMD EPYC).", "Together these used 2.7 vCPU-hours."]}}